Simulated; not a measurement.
{"formula": "SrCo4Sb12", "space_group": "Im-3", "property": "plasma frequency and Fermi velocity", "method": {"name": "r²SCAN", "program": "The DFT code and BoltzTraP2 26.3.1", "known_error": "In our tests on 28 metals, its plasma frequencies missed the measured ones by 13% in the median and were mostly too high, most of all in the magnets Fe and FeSn, at 1.7 and 2.6 times the measured."}, "notes": ["BoltzTraP2 interpolated the bands from 533 irreducible k-points. The sums over the Fermi surface are at 300 K, without spin–orbit coupling. The plasma frequency is Drude's, unscreened. All electrons are taken to have one mean free path λ, which isn't calculated. Correlations that make electrons heavier are left out.", "These are the figures of the magnetic order that is given, and can change much with that order.", "The remaining notes are on the crystal's structure and ground state.", "r²SCAN puts the magnetic metals Cr, Fe and Co too low in energy beside many of their compounds, so one that has been made can seem unstable, most of all where that element is among its competing phases.", "r²SCAN can give a metal moments that are too large, or that the real one lacks, and can choose the wrong order."], "structure": {"cell": {"a": 9.179}, "sites": [["Sr", "2a", 0, 0, 0], ["Co", "8c", 0.25, 0.25, 0.25], ["Sb", "24g", 0, 0.1612, 0.338]], "relaxed_in": "r²SCAN", "starting_structure": "a calculated one from the Alexandria database"}, "values": {"plasma_frequency_eV": 2.29, "rms_fermi_velocity_1e5_m_per_s": 3.68, "resistivity_times_mean_free_path_1e-16_ohm_m2": 36.6, "spin_polarisation_of_current_percent": 100}, "ground_state": {"method": "r²SCAN", "program": "dft", "energy_above_hull_meV_per_atom": 44, "magnetic_order": "ferromagnetic"}, "notes_on_the_results": {"notes": ["The mean plasma frequency is 2.29 eV for the majority spin and 0.03 eV for the minority spin, which add in squares. In these sums the two spins have 0.34 and 0.00 states per eV and atom. With one relaxation time, the current's spin polarisation is 100%, in favour of the majority spin."]}, "run_times": {"this_property": ["r²SCAN single point with band energies, 9 runs (17 atoms, 256 k-points, spin-polarised): from 31 s (bands at 18 k-points) to 4.7 min (bands at 320 k-points) on 16 vCPUs (Intel Xeon), summing to 21 min.", "BoltzTraP2, band interpolation and Boltzmann transport, 5 runs (17 atoms, 12 bands): from 3 s (18 irreducible k-points) to 7 s (533 irreducible k-points) on 4 vCPUs (AMD EPYC), summing to 22 s.", "Together these used 5.5 vCPU-hours."]}}